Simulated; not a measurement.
{"material": "amorphous Ge₃₉Se₄₀Te₂₁", "family": "infrared chalcogenide glasses", "design": {"base": "Te", "second": "Ge", "second_percent": 39, "third": "Se", "third_percent": 40, "fourth": null, "fourth_percent": 0}, "nominal_atomic_percent": {"Ge": 39.0, "Se": 40.0, "Te": 21.0}, "method": "A learned potential (a NEP) cooled 6 melts of about 100 atoms (starting temperature 1200 K) at 0.7 K/ps, under 0.3 GPa, and another, PET-MAD, annealed them. r²SCAN+rVV10 then relaxed each glass's atoms and volume at 0 K. The melts were cooled under a load, which was chosen to bring six trial glasses near their measured densities. So fast a quench leaves more disorder than a real glass has, and the composition may really crystallise or unmix. VASP then calculated the cells in r²SCAN+rVV10 at one k-point, without spin. A cell counts as relaxed if no force is over 0.15 eV/Å. A learned potential proposes how the ions follow a strain or a field, and directions in which it slides are pinned. That can leave one cell's modulus a fifth too high. The moduli are Voigt's averages, an upper bound. Neighbours are counted within 0.4 Å of the sum of their covalent radii but not across four-membered rings, and their means are over the atoms. The mean bond length averages each kind of bond's median. The formation energy is from the elements' crystals and molecules, whose runs had their own cutoff and k-meshes, with no correction. The electrons' responses are plain r²SCAN's. The spectrum is of independent electrons on a finer mesh, with the empty bands raised by HSE06's shift. Tauc's line is fitted where α is 100,000 to 400,000 per cm. The index is at 1550 nm, from that spectrum alone. The index leaves out the defects' absorption, below the Tauc gap or under 0.25 eV in r²SCAN. A nearly gapless cell's index can be a fifth from the others'.", "check_against_measurements": {"summary": "Against measurements on chalcogenide films and glasses, this method's mean error, and its root-mean-square error in a change, were: density 3% low and 4% (32 cases, and 1 with no value); Young's modulus 14% low and 20% (32 cases); index 7% high and 11% (18 cases); dielectric constant κ 4% high and 24% (8 cases, and 2 with no value); Tauc gap 22% low and 29% (27 cases). Over amorphous materials of all sorts, they were 1% high and 2% for 50 bond lengths, and 1% high and 13% for 53 coordination numbers. Between like materials the Tauc gap did no better than predicting no change. There were too few cases to judge dielectric constant κ. No formation energy or thermal conductivity was compared.", "properties": {"density": {"bar": "met", "least_change_taken_as_resolved": "10%"}, "Young's modulus": {"bar": "missed, with an error in a change of 20%, against a bar of 13% and 44% for predicting no change", "least_change_taken_as_resolved": "22%"}, "refractive index": {"bar": "missed, with an error in a change of 11%, against a bar of 3.5% and 22% for predicting no change", "least_change_taken_as_resolved": "13%"}, "mean bond length": {"bar": "missed, with an error in a change of 2.7% among films, against a bar of 2% and 22% for predicting no change", "least_change_taken_as_resolved": "4%"}, "mean coordination number": {"bar": "missed, with an error in a change of 13% (15% among films), against a bar of 10% and 69% for predicting no change", "least_change_taken_as_resolved": "17%"}}, "failed": {"Tauc gap, between like materials": "an error in a change of 29%, against a bar of 9% and 24% for predicting no change"}}, "remarks": ["Tauc's line is fitted to the cells' mean r²SCAN spectrum of independent electrons, raised by that much, where α is 100,000 to 400,000 cm⁻¹."], "density_g_per_cm3": {"mean": 4.763, "standard_error": 0.026, "cells": 6}, "youngs_modulus_gpa": {"mean": 20.743, "standard_error": 0.592, "cells": 6}, "refractive_index": {"mean": 3.2, "standard_error": 0.051, "cells": 4}, "static_dielectric_constant": {"mean": 14.859, "standard_error": 0.625, "cells": 4}, "tauc_gap_ev": {"mean": 0.893, "standard_error": 0.01, "cells": 4}, "mean_coordination": {"mean": 2.767, "standard_error": 0.012, "cells": 6}, "mean_bond_length_angstrom": {"mean": 2.483, "standard_error": 0.004, "cells": 6}, "formation_energy_ev_per_atom": {"mean": -0.1, "standard_error": 0.002, "cells": 6}, "reuss_lower_bound_on_youngs_modulus_gpa": 17.905, "neighbours": {"Ge": {"Ge": {"number": 0.385, "median_distance_angstrom": 2.495}, "Se": {"number": 2.222, "median_distance_angstrom": 2.402}, "Te": {"number": 1.073, "median_distance_angstrom": 2.634}}, "Se": {"Ge": {"number": 2.167, "median_distance_angstrom": 2.402}}, "Te": {"Ge": {"number": 1.992, "median_distance_angstrom": 2.634}, "Se": {"number": 0.032, "median_distance_angstrom": 2.588}, "Te": {"number": 0.159, "median_distance_angstrom": 2.802}}}, "spectrum": {"note": "Near and below the gap it includes the defect states that so fast a quench leaves.", "photon_energy_ev": [0.4, 0.9, 1.4, 1.9, 2.4, 2.9, 3.4, 3.9], "epsilon_2": [0.0, 0.539, 1.897, 4.964, 6.934, 7.722, 8.252, 9.15]}, "notes_on_the_results": {"remarks": ["HSE06's highest filled and lowest empty levels at Γ, which may be a defect's, lie 1.06, 1.29, 0.68, 0.79 eV apart in the cells. It puts the six levels on each side of the gap 0.41 eV further apart, on average, than r²SCAN does.", "The cells' own indices are 3.074, 3.202, 3.194, 3.325, and those cells' mean density is 4.737 g/cm³."]}, "run_times": ["melt and quench on a learned NEP in LAMMPS, and an anneal on PET-MAD-S 1.6, 6 runs (100 atoms): 1,011 to 1,357 s each on 4 vCPUs (AMD EPYC, Intel Xeon).", "r²SCAN+rVV10 relaxation in VASP, 6 runs (100 atoms): 500 to 824 s each on 16 vCPUs (AMD EPYC, Intel Xeon).", "r²SCAN response to a field in VASP, 4 runs (100 atoms): 1,568 to 3,337 s each on 16 vCPUs (AMD EPYC, Intel Xeon).", "r²SCAN+rVV10 force constants in VASP, 4 runs (100 atoms): 409 to 766 s each on 16 vCPUs (AMD EPYC, Intel Xeon).", "r²SCAN+rVV10 elastic constants in VASP, 6 runs (100 atoms): 538 to 846 s each on 16 vCPUs (AMD EPYC, Intel Xeon).", "HSE06 levels in VASP, 4 runs (100 atoms): 243 to 286 s each on 16 vCPUs (AMD EPYC).", "r²SCAN optical spectrum in VASP, 4 runs (100 atoms): 351 to 716 s each on 16 vCPUs (AMD EPYC, Intel Xeon)."]}